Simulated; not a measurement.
{"formula": "Mg3V2O8", "space_group": "Cmce", "property": "Bader charges", "method": {"name": "r²SCAN, with Bader's analysis of the density", "program": "our DFT code", "known_error": "In our tests on over 100 crystals, our DFT code's and VASP's mean charges of an element differed by 0.01 e in the median, and by about 0.3 e at most, in perchlorates, where our DFT code's match a calculation with all the electrons."}, "notes": ["Sites are numbered by element in the order of the structure's list, and are given only where an element's atoms differ by 0.05 e or more.", "A Bader charge is not an oxidation state: in a salt it's usually smaller, and in an alloy it also counts how the atoms share the space.", "Our own script averages the atoms' charges, and gives any maximum of the density on a bond between two like atoms of a non-metal or metalloid to those atoms.", "The remaining notes are on the crystal's structure and ground state.", "In our tests on thirteen oxides of pentavalent V, the gap in r²SCAN was from 13% narrower than the measured one to 30% wider, and more often wider."], "caution": "The crystal's structure or ground state is in some doubt; see the notes after the results.", "structure": {"cell": {"a": 6.031, "b": 11.438, "c": 8.29}, "sites": [["Mg", "4a", 0, 0, 0], ["Mg", "8e", 0.25, 0.1357, 0.25], ["V", "8f", 0, 0.1203, 0.6198], ["O", "8f", 0, 0.0025, 0.2459], ["O", "8f", 0, 0.2481, 0.7264], ["O", "16g", 0.2286, 0.1176, 0.5011]], "relaxed_in": "r²SCAN", "starting_structure": "a calculated one from the Materials Project"}, "values": {"mean_charges_e": {"Mg": 1.77, "V": 2.29, "O": -1.24}, "charges_of_unlike_sites_e": {"O1": -1.37, "O2": -1.22, "O3": -1.18}, "mean_basin_volumes_Å3": {"Mg": 4.6, "V": 7.3, "O": 14.3}}, "ground_state": {"method": "r²SCAN", "program": "our DFT code", "energy_above_hull_meV_per_atom": 0, "magnetic_order": "none"}, "notes_on_the_results": {"notes": ["The remaining notes are on the crystal's structure and ground state.", "Learned potentials relaxed some other structures of this formula and put them higher, and DFT didn't calculate them, so one may still be lower."]}, "run_times": {"this_property": ["Our DFT code, r²SCAN single point with Bader charges (26 atoms, 144 k-points): 8 s on 16 vCPUs (AMD EPYC)."]}}